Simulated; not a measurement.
{"step": "OCHCC(O)O* → CC(O)O* + HCO*", "face": "Ir(100)", "about": "Part of a network of reactions for the thermal atomic layer deposition of Ir on itself. The slab was cut from the crystal at rev-vdW-DF2's lattice (a = 3.859 Å), and is 7.7 Å thick, with its lowest 60% of atoms held. In rev-vdW-DF2 its surface energy is 22% above that of the lowest face that was tried, (111). In rev-vdW-DF2's tests of this slab with Cl, CO and an adatom, a finer k-mesh than the energies' moved an energy of adsorption by up to 0.009 eV (0.5%), a wider cell (where the site was the same) by 0.02 eV (0.9%), and more held layers by 0.06 eV (3.3%), where the percentages are of those energies' mean size. This face is as it was cut. A real clean Ir(100) takes on a denser, nearly hexagonal top layer, which many adsorbates undo, and which wasn't calculated.", "method": "Plane-wave PAW DFT in our DFT code. rev-vdW-DF2 made the structures and vibrations, from starts that learned potentials proposed, and r²SCAN+rVV10, optB88-vdW and RPBE are single points on those structures. optB88-vdW is close kin to rev-vdW-DF2, so their agreement shows little, and RPBE has no dispersion, so it binds large fragments too weakly. A star marks what is adsorbed. Each fragment is alone in its cell on a clean face, where a film that grows is crowded and rough. Energies are electronic, with no zero-point energy unless they say so. The slab is Ir80, with its lowest 48 atoms held, in a cell of 1.19 nm² by 25 Å, with a dipole correction. Its k-mesh is 2×2 shifted for structures and 3×3 shifted for energies, which are extrapolated from a Gaussian smearing of 0.2 eV. Each energy had a search for lower electronic states. rev-vdW-DF2's also tested for a magnet, and the other methods have spin only where it found one. Wavenumbers are with the slab held still, so by the reduced mass the stretch of a bond to one of its atoms is too low, by up to about half where that atom is much the lighter. Reactants and products are each at their lowest found, and apart, from runs that aren't among those timed here. Atoms count as bonded within 1.22 times the sum of their covalent radii plus 0.1 Å, and hollows of different stacking aren't told apart.", "search": "The learned potential PET-MAD began 18 scans and 40 guesses with the bonds half made, and refined the lowest, which it also tried at 24 other places. Another learned potential climbed from 32 copies of the lowest tops. DFT tried 2 of the lowest paths, and a lower one may exist. Moves between sites and conformers are taken to be faster than the step. One calculator jumped between all these structures, which is the likely cause of any warning on its trajectory's energy.", "known_errors": ["Against 15 barriers of small molecules on Ru, Rh, Ir and NiAl, derived from measurements (three are those of functionals that match molecular beams, one of them RPBE), the mean absolute error was 0.41 eV (46% of the mean size) in rev-vdW-DF2, 0.50 (55%) in r²SCAN+rVV10, 0.35 (39%) in optB88-vdW and 0.16 (18%) in RPBE. On average rev-vdW-DF2 put the 7 from the gas 0.56 eV (77%) too low, the 5 splittings on the surface 0.29 eV (31%) too low and the 3 recombinations 0.28 eV (22%) too high. In rev-vdW-DF2, 29 differences between them of over 0.2 eV (0.87 on average) were 58% off, and 86% had the right sign. So rev-vdW-DF2 missed our pass mark (0.2 eV and 25%, with differences under 50% off and 85% right in sign). RPBE met it. Trends between faces are barely tested. No measured case had a halogen, a precursor or a large ligand, or was on Mo or a silicide.", "A random 162 steps were searched again on PET-MAD alone, about three times as hard and from another seed. In rev-vdW-DF2 its top was over 0.1 eV lower (about 14% of a typical barrier) in 24, and that much higher in 11. Only 10 of the lower ones were converged saddles that lead to the products, and those were at most 0.5 eV lower.", "As a test of the program alone, VASP made r²SCAN+rVV10 single points on the same structures for 1099 steps of smaller fragments without spin. Its barriers differed from our DFT code's by a mean 0.004 eV (0.6% of their mean size), and by at most 0.03."], "outcome": "The top is a saddle that was converged on DFT's forces, with a negative curvature along its mode. DFT relaxations from its two sides gave the structures before and after it. Those could stop at 0.05 eV/Å, so either may be a shelf and no true minimum.", "top_above_the_reactants_eV": {"rev-vdW-DF2": 1.12, "r²SCAN+rVV10": 1.23, "optB88-vdW": 1.11, "RPBE": 0.99, "range": "0.24 eV, 22% of their mean size (0.12 eV without RPBE)"}, "reaction_energy_eV": {"rev-vdW-DF2": 0.16, "r²SCAN+rVV10": 0.24, "optB88-vdW": 0.24, "RPBE": -0.03, "range": "0.27 eV, 161% of their mean size (0.08 eV without RPBE)", "signs": "too near zero to tell"}, "rates": {"about": "By transition-state theory, at kT/h over the highest in free energy of the top and the two sides, with no tunnelling, diffusion or count of equivalent paths. Where two fragments meet, a constant is per site, and is to be multiplied by both coverages. The adsorbate's atoms vibrate harmonically on a rigid slab, with imaginary modes and those under 50 cm⁻¹ raised to that, which understates the entropy of what is loosely bound.", "°C": [200, 300, 400], "forward": {"rev-vdW-DF2_zero_point_change_to_the_top_eV": -0.06, "rev-vdW-DF2_prefactor_over_the_top_at_300_°C_per_s": "9.6e+12", "log10_rate_constant_per_s": {"rev-vdW-DF2": [1.7, 3.7, 5.1], "r²SCAN+rVV10": [0.5, 2.8, 4.3], "optB88-vdW": [1.8, 3.8, 5.2], "RPBE": [3.1, 4.9, 6.1], "range": [2.6, 2.1, 1.8], "range_without_RPBE": [1.3, 1.0, 0.9]}}, "backward": {"rev-vdW-DF2_zero_point_change_to_the_top_eV": 0.02, "rev-vdW-DF2_prefactor_over_the_top_at_300_°C_per_s": "4.6e+12", "log10_rate_constant_per_s": {"rev-vdW-DF2": [2.3, 4.1, 5.4], "r²SCAN+rVV10": [2.0, 3.9, 5.2], "optB88-vdW": [3.2, 4.9, 6.1], "RPBE": [1.6, 3.5, 4.9], "range": [1.6, 1.4, 1.2], "range_without_RPBE": [1.2, 1.0, 0.9]}}}, "in_rev-vdW-DF2": {"apart": {"OCHCC(O)O*": "O to 2 Ir (×2); C to 1 Ir; C to 2 Ir", "HCO*": "C to 2 Ir; O to 2 Ir", "CC(O)O*": "C to 4 Ir; O to 1 Ir"}, "along_the_path": {"before": {"eV_against_the_top_on_the_structures_mesh": -1.11, "parting_C2–C4_Å": 1.43, "bonded": "O to 2 Ir (×2); C to 1 Ir; C to 2 Ir"}, "top": {"eV_against_the_top_on_the_structures_mesh": 0.0, "parting_C2–C4_Å": 1.99, "bonded": "O to 1 Ir; C to 1 Ir; C to 2 Ir; O to 2 Ir"}, "after": {"eV_against_the_top_on_the_structures_mesh": -0.31, "parting_C2–C4_Å": 2.69, "bonded": "O to 1 Ir; C to 1 Ir; C to 2 Ir; O to 2 Ir"}}, "at_the_top": {"bonds_to_the_slab_Å": {"O1–Ir(s)": [2.07], "C2–Ir(s)": [2.02], "C4–Ir(s)": [1.92, 2.02], "O6–Ir(s)": [2.12, 2.17]}, "own_bonds_Å": {"O1–C2": 1.27, "C2–H3": 1.1, "C4–C5": 1.48, "C5–O6": 1.4, "C5–O7": 1.2}, "bader_charge_e": -1.04, "bader_charges_e": {"O1": -1.0, "C2": 0.66, "H3": 0.13, "C4": -0.31, "C5": 1.48, "O6": -0.93, "O7": -1.07}, "work_function_eV": {"clean": 5.81, "with_it": 6.01}, "d_band_centre_of_the_bonded_atoms_when_clean_eV": -2.02, "largest_move_of_a_slab_atom_Å": 0.24, "wavenumbers_cm-1": "368i 69 162 189 256 279 316 340 408 451 506 609 652 725 798 851 1033 1246 1325 1728 2967", "structure_Å": "O1 0.00 0.00 2.04; C2 0.12 -1.27 2.02; H3 0.35 -1.76 2.98; C4 -1.38 -2.45 1.45; C5 -1.31 -3.60 2.37; O6 -1.35 -4.80 1.65; O7 -1.19 -3.60 3.57; Ir(s) 0.05 0.66 0.07; Ir(s) 0.19 -2.14 0.20; Ir(s) -2.71 -2.10 0.12; Ir(s) -2.75 -4.88 0.06; Ir(s) 0.13 -4.88 0.06"}}, "run_times": ["a search for a fragment's poses with the learned potential PET-MAD (87 atoms): 610 s on 16 vCPUs (Intel Xeon).", "a search for a step's saddles with the learned potential PET-MAD (87 atoms): 680 s on 16 vCPUs (AMD EPYC).", "rev-vdW-DF2 search for a saddle and its ends in our DFT code, with the learned potential PET-MAD choosing the steps (87 atoms): 832 s on 16 vCPUs (AMD EPYC).", "rev-vdW-DF2 relaxation of a slab in our DFT code (80 atoms): 58 s on 16 vCPUs (Intel Xeon).", "rev-vdW-DF2 single point on a slab in our DFT code, with a search for lower electronic states, 3 runs (80 to 87 atoms): 29 to 641 s each on 16 vCPUs (AMD EPYC).", "r²SCAN+rVV10 single point on a slab in our DFT code, with a search for lower electronic states, 2 runs (80 to 87 atoms): 193 to 588 s each on 16 vCPUs (AMD EPYC, Intel Xeon).", "optB88-vdW single point on a slab in our DFT code, with a search for lower electronic states, 2 runs (80 to 87 atoms): 49 to 224 s each on 16 vCPUs (AMD EPYC, Intel Xeon).", "RPBE single point on a slab in our DFT code, with a search for lower electronic states, 2 runs (80 to 87 atoms): 56 to 70 s each on 16 vCPUs (AMD EPYC).", "searches for saddles and their ends with a learned potential, and not DFT (87 atoms): 21 s on one shared H100.", "rev-vdW-DF2 force constants of an adsorbate by finite differences in our DFT code, 2 runs (87 atoms): 338 to 1,448 s each on 16 vCPUs (AMD EPYC, Intel Xeon)."]}